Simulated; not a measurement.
{"formula": "MnNiRuAl", "space_group": "F-43m", "property": "orbital make-up of the electronic states", "method": {"name": "r²SCAN, with Löwdin's projections of the states", "program": "our DFT code", "known_error": "In our tests on 61 crystals, our DFT code and VASP agreed within 0.05 eV on a centre and 1 point on a share nine times in ten, but another choice of orbitals often changes a share by 10 to 60% of itself, and typically moves a centre by 0.1 eV, or by 0.3 for an early metal's d and 0.7 for a metal's p."}, "notes": ["Our DFT code projects the states on free atoms' orbitals, made orthogonal by Löwdin's method, and our own script averages over energy, so counts and shares are approximate.", "A shell's centre is the mean energy of the middle 80% of its filled states, over all its element's atoms, and its marks are the means around their 10% and 90% points. Its count includes its share of the bonds, so a formally empty shell has one too.", "Energies are from the Fermi level, and states are counted down to −12 eV, or −17 for Al 3p. A shell may have gaps between its marks, so its centre is a mean and needn't be a level. Weight in a distant band can pull a mark far out, and the centre too.", "Densities of states are of both spins, and are converged to about 5%, except beside narrow peaks and in dips. Those at the Fermi level are averaged over about 0.1 eV, so beside a steep edge they take in its tail.", "The rest of the states lies in shells that aren't named, such as most elements' outer s, or in no orbital, as between the atoms. Most metals' empty p shells aren't projected on, so their neighbours' counts and shares take in part of that weight.", "The remaining notes are on the crystal's structure and ground state.", "r²SCAN can give a metal moments that are too large, or that the real one lacks, and can choose the wrong order."], "values": {"filled_shells": {"Mn 3d": {"electrons_per_atom": 5.6, "centre_eV": -2.56, "lower_mark_eV": -4.6, "upper_mark_eV": -0.6}, "Ni 3d": {"electrons_per_atom": 8.8, "centre_eV": -2.24, "lower_mark_eV": -3.9, "upper_mark_eV": -1.2}, "Ru 4d": {"electrons_per_atom": 7.7, "centre_eV": -2.45, "lower_mark_eV": -4.8, "upper_mark_eV": -0.5}, "Al 3p": {"electrons_per_atom": 2.4, "centre_eV": -3.64, "lower_mark_eV": -6.2, "upper_mark_eV": -1.0}}, "states_at_the_fermi_level_per_eV_per_atom": 0.25, "mean_states_per_eV_per_atom_in_ranges_from_the_fermi_level": {"−1.5 to 0 eV": 1.02, "−0.3 to 0 eV": 0.55, "0 to 0.3 eV": 0.34, "0 to 1.5 eV": 0.43}, "shares_at_the_fermi_level_percent": {"Ru 4d": 41, "Mn 3d": 32, "Ni 3d": 11, "Al 3p": 7, "the rest": 9}, "states_at_the_fermi_level_per_eV_per_atom_of_its_element": {"Mn 3d": 0.32, "Ni 3d": 0.11, "Ru 4d": 0.41, "Al 3p": 0.069}}, "structure": {"cell": {"a": 5.875}, "sites": [["Mn", "4a", 0, 0, 0], ["Ni", "4c", 0.25, 0.25, 0.25], ["Ru", "4d", 0.75, 0.75, 0.75], ["Al", "4b", 0.5, 0.5, 0.5]], "relaxed_in": "r²SCAN", "starting_structure": "a calculated one from the Open Quantum Materials Database"}, "ground_state": {"method": "r²SCAN", "program": "our DFT code", "energy_above_hull_meV_per_atom": 41, "magnetic_order": "ferromagnetic"}, "notes_on_the_results": {"notes": ["Within 1.5 eV of the Fermi level the density of states, per eV and atom and averaged over about 0.1 eV, is highest (2.72) at the lower end of that range. Within 1.5 eV of the Fermi level it is lowest (0.18) at +0.50 eV."]}, "run_times": {"this_property": ["Our DFT code, r²SCAN single point with density of states (4 atoms, 11×11×11 k-mesh, 19×19×19 k-mesh for the density of states, spin-polarised): 46 s on 4 vCPUs (AMD EPYC)."]}}